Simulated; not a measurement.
{"formula": "In2AlSb3", "space_group": "I-4m2", "property": "surface energy and band edges", "of": {"face": "(1 0 0)", "termination": "In2AlSb3, with In2AlSb3 at 2.26 Å beneath it as cut"}, "method": {"name": "r²SCAN+rVV10 on a slab, with HSE06 for the band edges that are marked so", "program": "dft", "known_error": "In our tests on ten faces, ionisation energies were on average 0.4 eV off in HSE06 and 0.8 in r²SCAN, and up to 1.1 and 1.7 too low (MgO), and seven faces' affinities 0.3 and 0.4 eV off on average, and up to 0.9 and 1.2; the surface energy is untested."}, "notes": ["The cut breaks 4.6 In–Sb (2.80 to 2.81 Å) and 2.3 Al–Sb (2.69 Å) bonds per nm², for the two new faces together.", "The slab is bare and stoichiometric. A learned potential (PET-OMat) chose its cut and starting positions, from which r²SCAN+rVV10 relaxed it, with its middle held. A reconstruction may have been missed.", "The remaining notes are on the crystal's structure and ground state.", "Without spin–orbit coupling, a narrow gap in r²SCAN+rVV10 of a compound of Sb, Te, Hg or Tl can be too wide as well as too narrow.", "With spin–orbit coupling a gap in r²SCAN+rVV10 is usually too narrow, so it needn't be nearer the real one than the gap without."], "structure": {"cell": {"a": 4.519, "c": 19.214}, "sites": [["In", "4e", 0, 0, 0.3365], ["Al", "2a", 0, 0, 0], ["Sb", "2c", 0, 0.5, 0.25], ["Sb", "4f", 0, 0.5, 0.5762]], "relaxed_in": "r²SCAN+rVV10", "starting_structure": "a calculated one, made by putting other elements into a structure from the Materials Project or the Crystallography Open Database and relaxing it with the learned potential PET-OMat", "slab": {"atoms": 48, "thickness_A": 18.1, "surface_cell": {"a": 4.52, "b": 19.21, "gamma": 90.0}}}, "values": {"surface_energy_J_per_m2": 0.61, "ionisation_energy_eV": 4.8, "electron_affinity_eV": 4.11, "ionisation_energy_hse06_eV": 4.92, "electron_affinity_hse06_eV": 3.98, "gap_at_face_eV": 0.69, "tensile_surface_stress_averaged_over_directions_N_per_m": 0.5, "outer_atoms_move_out_from_slab_middle_A": {"Sb": {"least": 0.17, "greatest": 0.36}, "In": -0.53, "Al": -0.55}}, "ground_state": {"method": "r²SCAN+rVV10", "program": "dft", "energy_above_hull_meV_per_atom": 8, "magnetic_order": "none"}, "notes_on_the_results": {"notes": ["The values leave out spin–orbit coupling, which takes the crystal's gap from 0.69 to 0.48 eV, and can move both band edges."]}, "run_times": {"this_property": ["The learned potential PET-OMat, first guess at the structure, which DFT may not use (6 atoms): 8 s on 4 vCPUs (Intel Xeon).", "The learned potential PET-OMat, screening and relaxations of candidate slabs, 4 runs (at most 128 atoms): from 35 s (1 face) to 4.5 min (13 faces) on 16 vCPUs, summing to 7.2 min.", "r²SCAN+rVV10 relaxation in a fixed cell, 6 runs (cell with vacuum): from 22 s (24 atoms, 16 k-points, 5 steps) to 91 s (48 atoms, 10 k-points, 5 steps) on 16 vCPUs (AMD EPYC), summing to 5.0 min.", "r²SCAN+rVV10 single point, 14 runs: from 19 s (30 atoms, 6 k-points, cell with vacuum) to 3.4 min (36 atoms, 72 k-points, cell with vacuum) on 16 vCPUs (AMD EPYC), summing to 15 min.", "r²SCAN+rVV10 single point, 7 runs: from 15 s (6 atoms, 225 k-points) to 2.0 min (6 atoms, 1,080 k-points) on 4 vCPUs (AMD EPYC), summing to 4.6 min.", "r²SCAN+rVV10 single point with band energies, 3 runs (cell with vacuum): from 69 s (36 atoms, 25 k-points, bands at 20 k-points) to 2.2 min (48 atoms, 14 k-points, bands at 13 k-points) on 16 vCPUs (AMD EPYC), summing to 4.9 min.", "r²SCAN+rVV10 single point with band energies, 2 runs (6 atoms, bands at 1 k-point): 9 s (72 k-points) and 9 s (147 k-points) on 4 vCPUs (AMD EPYC).", "HSE06 single point (6 atoms, 72 k-points): 11 s on 16 vCPUs (AMD EPYC).", "HSE06 single point, 3 runs (cell with vacuum): from 9.5 min (24 atoms, 9 k-points) to 27 min (30 atoms, 6 k-points) on 16 vCPUs (AMD EPYC), summing to 50 min.", "Together these used 22 vCPU-hours.", "These runs were for 5 cuts of its faces together."]}}